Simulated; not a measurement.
{"material": "amorphous As₄₂Te₅₈", "nominal_atomic_percent": {"As": 42.0, "Te": 58.0}, "how_its_cells_were_made": "A learned potential (a NEP) cooled 6 melts of about 100 atoms (starting temperature 1200 K) at 0.7 K/ps, under 0.3 GPa, and another, PET-MAD, annealed them. VASP, in r²SCAN+rVV10 without spin, then relaxed each glass's atoms and volume at 0 K. The melts were cooled under a load, which was chosen to bring six trial glasses near their measured densities. So fast a quench leaves more disorder than a real glass has, and the composition may really crystallise or unmix.", "cells": 6, "density": {"method": "The volume that VASP's r²SCAN+rVV10 gave after the learned potential's quench.", "known_error": "It was about 4% under the measured density in 32 chalcogenide glasses and films.", "g_per_cm3": 5.41}, "thermal_conductivity": {"method": "Calculated by the harmonic theory of Allen and Feldman, in r²SCAN+rVV10 without spin, by our plane-wave PAW DFT code. That relaxed each cell's atoms again at its volume, to 0.003 eV/Å, and found its force constants by perturbation theory, at 300 eV and Γ. They were interpolated to 4×4×4 wavevectors, with the long-ranged forces of the Born charges. Those forces are left out in cells 1, 2, 3, 4 and 5, where the filled and empty levels at that k-point, which may be a defect's, lie within 0.5 eV, and the levels there are smeared by 0.05 eV. A mode's diffusivity sums its couplings to the others by the heat flux, and we gave that sum's delta function a Gaussian's standard deviation of 0.3 meV, which is four spacings of the lower half of the modes. The modes have Bose–Einstein statistics, and the structure is frozen at every temperature. Anharmonicity, the long free paths of sound waves, any electrons' heat and a film's interfaces are left out.", "known_error": "It usually reads low, and it failed its check on changes. For about 35 chalcogenide glasses and films at room temperature, it gave a median of about 0.75 of the measured value, and 0.6 to 1.15 for eight in ten. Most bulk selenides read about 0.7, as did Ge₂Sb₂Te₅, the best-measured film, while one laboratory's films and two Te-rich glasses mostly read high. It followed the changes among bulk Ge–Ga–Se glasses, but among like tellurides it did worse than assuming none. Other temperatures are unchecked, and many such glasses soften or crystallise below 600 K.", "numerical_tests": "In tests on about ten chalcogenide cells, another k-point moved the value at 300 K by up to 4%, and the recommended 500 eV by about 1% at most. Leaving out the Born charges' forces lowered it by 2 to 6%. VASP's force constants, with our own sum, gave 7% more in one cell. Twice the atoms moved GeSe₂'s by −1 ± 3%.", "cautions": ["Some of these results are doubtful; see the notes after them."], "at_300_k_w_per_m_k": 0.132, "its_standard_error_over_the_cells": 0.004, "by_cell_at_300_k_w_per_m_k": {"1": 0.137, "2": 0.142, "3": 0.137, "4": 0.132, "5": 0.122, "6": 0.121}, "thermal_diffusivity_at_300_k_mm2_per_s": 0.106, "by_temperature_w_per_m_k": {"100 K": 0.124, "150 K": 0.129, "200 K": 0.131, "250 K": 0.131, "300 K": 0.132, "400 K": 0.132, "500 K": 0.133, "600 K": 0.133}, "notes_on_the_results": {"cautions": ["In cells 1, 4 and 5, some interpolated modes away from Γ are imaginary, and are left out."]}}, "minimum_thermal_conductivity": {"method": "Cahill and Pohl's formula, for comparison, with the speeds of sound from Voigt's averages of VASP's r²SCAN+rVV10 elastic constants. For those a learned potential proposed how the ions follow a strain.", "known_error": "It reads high. For about 35 chalcogenides, the value at 300 K was a median 1.3 times the measured one, and 1.1 to 2.1 for eight in ten. Such cells' Young's moduli average about 14% under the measured ones, so the speeds are probably a little low.", "longitudinal_and_transverse_speeds_km_per_s": [2.2, 1.18], "at_300_k_w_per_m_k": 0.25, "at_high_temperature_w_per_m_k": 0.25}, "thermodynamics": {"method": "Our harmonic sums over the same r²SCAN+rVV10 modes of our DFT code, at constant volume.", "known_error": "They weren't checked against measurements. They leave out anharmonicity, expansion, the glass transition and the configurational entropy.", "heat_capacity_j_per_g_k": {"100 K": 0.185, "150 K": 0.21, "200 K": 0.22, "250 K": 0.226, "300 K": 0.229, "400 K": 0.232, "500 K": 0.234, "600 K": 0.234}, "vibrational_entropy_at_300_k_j_per_k_and_mole_of_atoms": 46.9, "zero_point_energy_mev_per_atom": 20.8}, "vibrations": {"method": "Our sums over the same harmonic r²SCAN+rVV10 modes and Allen–Feldman diffusivities of our DFT code, with the cells pooled. A participation ratio is 1 where all atoms share a mode's energy equally.", "known_error": "They weren't checked against measurements. In four cells of various glasses, VASP's wavenumbers agreed within about 5 cm⁻¹ (root mean square). So small a cell describes the lowest band poorly, and overstates a localised mode's participation ratio.", "columns": ["per cent of the modes", "their mean diffusivity in mm²/s", "per cent of the conductivity at 300 K", "their mean participation ratio at Γ", "per cent of the infrared intensity at Γ, by the Born charges of cell 6"], "by_wavenumber_per_cm": {"0 to 20": [3.7, 0.432, 15.5, 0.38, 0.7], "20 to 40": [11.9, 0.257, 29.5, 0.44, 4.9], "40 to 60": [14.3, 0.175, 24.2, 0.44, 6.8], "60 to 80": [14.0, 0.121, 16.3, 0.42, 9.5], "80 to 100": [10.4, 0.071, 7.1, 0.33, 15.5], "100 to 120": [5.9, 0.032, 1.8, 0.18, 7.3], "120 to 140": [3.7, 0.021, 0.7, 0.11, 7.7], "140 to 160": [4.2, 0.015, 0.6, 0.08, 13.0], "160 to 180": [6.9, 0.02, 1.3, 0.11, 10.0], "180 to 200": [10.1, 0.02, 1.8, 0.14, 12.4], "200 to 220": [7.7, 0.013, 0.9, 0.11, 5.2], "220 to 240": [5.0, 0.006, 0.2, 0.06, 4.6], "240 to 260": [2.0, 0.003, 0.0, 0.04, 1.7], "260 to 280": [0.1, 0.0, 0.0, 0.02, 0.1], "280 to 300": [0.1, 0.0, 0.0, 0.03, 0.4]}}, "run_times": ["r²SCAN+rVV10 relaxation, perturbation theory and Allen–Feldman sums in our DFT code, 5 runs (100 atoms): 1,084 to 3,095 s each on 16 vCPUs (AMD EPYC).", "r²SCAN+rVV10 relaxation, perturbation theory with a field and Allen–Feldman sums in our DFT code (100 atoms): 3,064 s on 16 vCPUs (AMD EPYC)."]}